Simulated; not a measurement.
{"formula": "ZnTiO3", "space_group": "R-3", "property": "barrier to an ion's migration", "of": {"ion": "Zn", "charge": 2, "mechanism": "interstitial", "path": "the easiest"}, "method": {"name": "HSE06 in a supercell, on paths from nudged elastic bands in the learned potential PET-OMat", "program": "The DFT code, with UPET 0.3.1 and ASE 3.30 for the paths", "known_error": "In our tests on 21 barriers of charged defects in insulators, nearly all of them vacancies, HSE06 missed the measured one by 0.16 eV on average and was too low in 17, where r²SCAN missed by 0.13 eV."}, "notes": ["The barrier is the least energy, above the lowest form of one isolated interstitial, at which the hops that were found join into an endless path. The energy to make the interstitial, its binding to other defects, and zero-point motion are left out.", "Each energy has its own size correction, for the strain between the defect and its periodic copies, which the potential finds in a cell of 320 atoms.", "HSE06 samples the supercell's whole zone with one special k-point.", "Within one search, any second potential only recalculates the energies, with no atom moved, and its figures aren't given here.", "The search follows a limited number of forms and hops, and can miss a lower path.", "Fixed settings of the search for hops, unless a run says otherwise: BFGS relaxes the defect's forms to 0.015 eV/Å or for 150 steps, whichever comes first. A band starts with 5 to 9 images between its ends, and has springs of 1 eV/Å² and the improved tangent. FIRE moves it to 0.3 eV/Å or for 25 steps, and then, with its top image climbing and looser limits for the others, to 0.04 eV/Å or for 80 steps. A band that passes a resting place is split there. A top image that hasn't settled is then moved on its own, by BFGS. A hop is given up if its ends relax to other places, if over 0.12 eV/Å is left on its top image, or if an atom jumps over 2.2 Å between images. In a larger cell BFGS relaxes each form and saddle to 0.01 eV/Å or for 110 steps, with a saddle kept from moving along its band. Any band still running 120 minutes into the search is stopped, and so is any relaxation at 180 minutes.", "Fixed settings of DFT's correction of a hop: it takes up to 10 quasi-Newton steps, which start from the potential's force constants and move no atom over 0.2 Å. They end once the next is predicted to change the energy by under 0.02 eV, or 0.06 after the last that is allowed, and that change is added. A saddle whose first forces reach 0.15 eV/Å (rms) is also tested by a step off it, if any step is left. HSE06 takes its own such steps after the semilocal functional's, from that one's geometry and force constants wherever it has settled the cell.", "The remaining notes are on the crystal's structure and ground state.", "In a wide-gap oxide of Ti, V, Nb, Ta, Mo or W, the gap in r²SCAN is typically 0 to 15% below the measured edge of absorption, by our tests."], "caution": "The crystal's structure or ground state is in some doubt; see the notes after the results.", "values": {"barrier_eV": 1.25, "path_crosses_the_crystal": "in all three directions", "hops_calculated_in_DFT": [{"between": "form A and form B", "atoms_move_by_Å": [2.95, 1.93], "saddle_above_the_lowest_form_eV": 1.25}], "energy_above_the_lowest_form_eV": {"form A": 0.0, "form B": 0.25}, "neighbours_of_the_ion_that_moves_farthest": {"at_the_limiting_saddle": "3 O at 1.80 to 1.98 Å, 2 more O at 2.40 to 2.65 Å and 2 Ti at 2.65 to 2.75 Å", "nearest_other_atom_there": "Zn at 2.58 Å", "nearest_O_there_had_they_not_moved": "1.43 to 2.00 Å"}, "size_correction_in_the_barrier_eV": -0.13, "by_the_learned_potential_alone": {"barrier_eV": 1.26, "energies_along_the_limiting_hop_without_size_correction_eV": [0.0, 0.48, 1.02, 1.39, 1.13, 0.47, 0.17], "limiting_hop_bows_by_Å": 0.3}}, "structure": {"cell": {"a": 5.071, "c": 13.874}, "sites": [["Zn", "6c", 0, 0, 0.1395], ["Ti", "6c", 0, 0, 0.3542], ["O", "18f", 0.0163, 0.3702, 0.9209]], "relaxed_in": "r²SCAN", "starting_structure": "a calculated one from the Materials Project"}, "ground_state": {"method": "r²SCAN", "program": "dft", "energy_above_hull_meV_per_atom": 9, "magnetic_order": "none"}, "notes_on_the_results": {"notes": ["The supercell has 80 atoms and repeats every 10.1 Å, with the crystal's lattice held. The interstitial is made by adding Zn²⁺, against a uniform background charge, so no polaron goes with it. The lattice is r²SCAN's, and HSE06's own could give another barrier. PET-MAD was tried first, but didn't reach the saddle of a hop that might decide the barrier. The potential has no notion of charge, so its own energies may be those of another charge.", "The potential's own values, the hops' lengths and the size corrections come from structures that the learned potential PET-OMat relaxed and DFT didn't. The potential was trained on PBE, and has no notion of charge.", "As the potential relaxes it, without DFT, the interstitial can rest in several forms. Form A is at (0.33, 0.67, 0.17), with 6 O at 2.07 Å and 2 Ti at 2.50 Å. Form B, which is 0.13 eV higher, is at (0.00, 0.00, 0.00), with 6 O at 2.10 Å and 6 Ti at 3.00 Å.", "For comparison, r²SCAN by the DFT code puts the limiting saddle 1.23 eV above the same form of the interstitial, with the same correction for the cell's size, where HSE06 has 1.25.", "On the interstitial as r²SCAN had relaxed it, HSE06 found forces of 0.29 eV/Å (rms), and took 1 step, which moved atoms by up to 0.03 Å. On the saddle as r²SCAN had relaxed it, HSE06 found forces of 0.29 eV/Å (rms), and took 3 steps, which moved atoms by up to 0.03 Å.", "The remaining notes are on the crystal's structure and ground state.", "Only estimates put some other structures of this formula higher, so one may still be lower. They rest partly on a stored DFT result in the DFT code's r²SCAN, and partly on structures that a learned potential relaxed, and DFT didn't."]}, "run_times": {"this_property": ["HSE06 single point, 10 runs: from 4 s (10 atoms, 3×3×3 k-mesh) to 80 s (81 atoms, 1 k-point, charged cell) on 16 vCPUs (AMD EPYC), summing to 6.8 min.", "r²SCAN single point, 7 runs: from 2 s (10 atoms, 3×3×3 k-mesh) to 17 s (81 atoms, 1 k-point, charged cell) on 4 vCPUs (AMD EPYC), summing to 91 s.", "The learned potential PET-MAD, relaxations and nudged elastic bands for an interstitial's hops (81 atoms, at least 4 paths, minima and saddles relaxed again with 321 atoms): 28 min on 16 vCPUs (AMD EPYC).", "The learned potential PET-OMat, relaxations and nudged elastic bands for an interstitial's hops (81 atoms, at least 5 paths, minima and saddles relaxed again with 321 atoms): 25 min on 16 vCPUs (AMD EPYC).", "The learned potential PET-OMat, finite-difference Hessian to precondition DFT's steps, 3 runs (81 atoms): 40 to 50 s each on 4 vCPUs (Intel Xeon), summing to 2.3 min.", "Together these used 16 vCPU-hours."]}}